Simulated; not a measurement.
{"formula": "MnPd8Ga2", "space_group": "C2/m", "property": "plasma frequency and Fermi velocity", "method": {"name": "r²SCAN", "program": "The DFT code and BoltzTraP2 26.3.1", "known_error": "In our tests on 28 metals, its plasma frequencies missed the measured ones by 13% in the median and were mostly too high, most of all in the magnets Fe and FeSn, at 1.7 and 2.6 times the measured."}, "notes": ["BoltzTraP2 interpolated the bands from 3634 irreducible k-points. The sums over the Fermi surface are at 300 K, without spin–orbit coupling. The plasma frequency is Drude's, unscreened. All electrons are taken to have one mean free path λ, which isn't calculated. Correlations that make electrons heavier are left out.", "These are the figures of the magnetic order that is given, and can change much with that order.", "The remaining notes are on the crystal's structure and ground state.", "r²SCAN can give a metal moments that are too large, or that the real one lacks, and can choose the wrong order."], "values": {"plasma_frequency_eV": 3.95, "rms_fermi_velocity_1e5_m_per_s": 4.67, "resistivity_times_mean_free_path_1e-16_ohm_m2": 16.6, "lowest_plasma_frequency_eV": 3.7, "highest_plasma_frequency_eV": 4.34, "resistivity_times_mean_free_path_along_best_axis_1e-16_ohm_m2": 15.0, "resistivity_times_mean_free_path_along_worst_axis_1e-16_ohm_m2": 18.6}, "structure": {"cell": {"a": 13.572, "b": 4.075, "c": 6.276, "beta": 110.3}, "sites": [["Mn", "2a", 0, 0, 0], ["Pd", "4i", 0.104, 0, 0.4667], ["Pd", "4i", 0.177, 0, 0.9304], ["Pd", "4i", 0.3467, 0, 0.7819], ["Pd", "4i", 0.4598, 0, 0.2682], ["Ga", "4i", 0.284, 0, 0.3409]], "relaxed_in": "r²SCAN", "starting_structure": "a calculated one from the Alexandria database"}, "ground_state": {"method": "r²SCAN", "program": "dft", "energy_above_hull_meV_per_atom": 34, "magnetic_order": "antiferromagnetic"}, "notes_on_the_results": {"notes": ["The plasma frequency is 4.34 eV at 9° from the normal to the bc plane, 3.78 at 9° from c and 3.70 along b, with a root mean square of 3.95. On their own k-mesh, these sums have 0.40 states per eV and atom at the Fermi level.", "The resistivity times λ is 15.0 × 10⁻¹⁶ Ω m² at 7° from a, 16.4 along b and 18.6 at 7° from the normal to the ab plane, with a harmonic mean of 16.6."]}, "run_times": {"this_property": ["r²SCAN single point with band energies, 34 runs (22 atoms, 288 k-points, spin-polarised): from 1.8 min (bands at 171 k-points) to 4.5 min (bands at 243 k-points) on 16 vCPUs (Intel Xeon), summing to 98 min.", "BoltzTraP2, band interpolation and Boltzmann transport, 4 runs (22 atoms, 20 bands): from 4 s (69 irreducible k-points) to 15 s (1,326 irreducible k-points) on 4 vCPUs (Intel Xeon), summing to 31 s.", "BoltzTraP2, band interpolation and Boltzmann transport (22 atoms, 20 bands, 3,634 irreducible k-points): 56 s on 32 vCPUs (AMD EPYC).", "Together these used 27 vCPU-hours."]}}